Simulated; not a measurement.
{"formula": "Li2CeVO4", "space_group": "I-4m2", "property": "refractive index and optical absorption", "method": {"name": "r²SCAN+U by independent particles, moved to HSE06's gap, without excitons, local fields, phonons or spin–orbit coupling", "program": "dft", "known_error": "We have no test on magnets, and in our tests on 54 other crystals with direct gaps over 1.2 eV, it missed the refractive index measured below the gap by 3% on average."}, "notes": ["HSE06 can hold up moments and open a false gap in a compound that is really a metal, as many with one d electron or a mixed valence are.", "The onsets share the error of HSE06's gap. In our tests on seven magnetic oxides of Ti or V, HSE06's gap was 0.9 to 2.2 eV wider than the measured one.", "The remaining notes are on the crystal's structure and ground state.", "In our tests on oxides, the gap in r²SCAN with a U missed measured ones by 0.5 eV on average, and was about as often too wide as too narrow.", "r²SCAN+U can choose the wrong magnetic order, or give one to a crystal that really has none."], "caution": "Some of these results are doubtful; see the notes after them.", "values": {"refractive_index_at_long_wavelengths": 2.29, "electronic_permittivity": 5.24, "refractive_index_at_589_nm": 2.96, "refractive_index_at_589_nm_by_polarisation": {"across c": 2.87, "along c": 3.15}, "birefringence_at_long_wavelengths": 0.129, "birefringence_at_589_nm": 0.285, "abbe_number": null, "onset_of_direct_absorption_at_1_per_μm_eV": 2.1, "onset_above_band_gap_eV": 0.03, "onset_of_direct_absorption_at_10_per_μm_eV": 2.26, "direct_absorption_at_589_nm_per_μm": 1.8, "efficiency_of_an_ideal_solar_cell_0.5_μm_thick_by_direct_absorption_percent": 19.3}, "structure": {"cell": {"a": 4.443, "c": 8.944}, "sites": [["Li", "2a", 0, 0, 0], ["Li", "2c", 0, 0.5, 0.25], ["Ce", "2b", 0, 0, 0.5], ["V", "2d", 0, 0.5, 0.75], ["O", "4e", 0, 0, 0.2467], ["O", "4f", 0, 0.5, 0.5148]], "relaxed_in": "r²SCAN+U (U = 1 eV on Ce and 1 eV on V)", "starting_structure": "a calculated one from the Alexandria database"}, "ground_state": {"method": "r²SCAN+U", "program": "dft", "energy_above_hull_meV_per_atom": 126, "magnetic_order": "antiferromagnetic"}, "notes_on_the_results": {"notes": ["Every transition is moved up by 1.06 eV, which makes the least direct gap 2.10 eV, as in HSE06. The band gap in HSE06 is 2.07 eV, and without phonons nothing is absorbed between the two.", "The transition across r²SCAN+U's least direct gap is weak: its Kane energy 2|p|²/m is 0.02 eV, as a mean over polarisations (0.02 across c and 0.01 along c). That is summed over the 2 transitions within about 0.03 eV of the lowest. No transition at that point up to 3.0 eV higher has a mean Kane energy of 1 eV.", "Up to 9 eV, the mean ε₂, smoothed by 0.1 eV, has peaks of 7.5 at 2.6 eV and 3.8 at 6.3 eV.", "Light of 589 nm lies above the direct gap, so the index there is the real part of a complex one, which we haven't tested and which can change fast with the wavelength. The mean index rises by 0.4150 from 656 to 486 nm, for an Abbe number of 4.8, which doesn't count, since the crystal absorbs at or near those wavelengths.", "Sunlight (AM1.5G) offers 13.1 mA/cm² above the band gap of 2.07 eV, of which a film 500 nm thick on a mirror, with no reflection at its front, absorbs 11.9. With only the radiative loss of a perfect absorber with that gap, a film's efficiency would be 19.3%. That is as uncertain as the absorption near the edge.", "The shift exceeds the gap that it corrects, so the strength of the absorption near the edge is uncertain. Where that absorption is strong, the index is uncertain too, even at long wavelengths. In a magnet one shift for all transitions is crude, and those within an ion's own shell, which colour many such crystals, are missing. r²SCAN+U misplaces the f levels of Ce, so the transitions from or to them are unreliable.", "The order of its spins splits polarisations that the given structure makes alike, so the spread of the onsets is unsure, and the birefringence may owe something to that order."]}, "run_times": {"this_property": ["HSE06 single point with band energies (16 atoms, 48 k-points, bands at 4 k-points, spin-polarised): 2.8 min on 16 vCPUs (Intel Xeon).", "r²SCAN+U single point with independent-particle optics, 2 runs (16 atoms, 216 k-points, spin-polarised): 59 s (1 k-point for the optics, 55 empty bands) and 5.5 min (76 empty bands, k·p interpolation between the k-points) on 16 vCPUs (Intel Xeon).", "Together these used 2.5 vCPU-hours."]}}